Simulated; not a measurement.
{"formula": "Lu2MgS4", "space_group": "Fd-3m", "property": "band gap", "method": {"name": "HSE06, without phonons or spin–orbit coupling, but for the values that name the coupling", "program": "dft", "known_error": "In our tests on 150 semiconductors to which it gave 1 to 4 eV, HSE06 missed the measured gap by 0.3 eV on average, and was up to about 1 eV too narrow in ionic ones."}, "caution": "The crystal's structure or ground state is in some doubt; see the notes after the results.", "structure": {"origin_choice": 2, "cell": {"a": 10.95}, "sites": [["Lu", "16c", 0, 0, 0], ["Mg", "8b", 0.375, 0.375, 0.375], ["S", "32e", 0.2443, 0.2443, 0.2443]], "relaxed_in": "r²SCAN", "starting_structure": "a measured one from the Crystallography Open Database"}, "values": {"band_gap_eV": 2.88, "gap_type": "direct", "valence_top_at": "Γ", "conduction_bottom_at": "Γ", "least_direct_gap_eV": 2.88, "band_gap_with_spin_orbit_eV": 2.84}, "ground_state": {"method": "r²SCAN", "program": "dft", "energy_above_hull_meV_per_atom": 0, "band_gap_eV": 2.33, "magnetic_order": "none"}, "notes_on_the_results": {"notes": ["The gap with spin–orbit coupling is HSE06's, less the 0.04 eV that the coupling takes from the gap in r²SCAN on this structure.", "The remaining notes are on the crystal's structure and ground state.", "Learned potentials relaxed some other structures of this formula and put them higher, and DFT didn't calculate them, so one may still be lower."]}, "run_times": {"this_property": ["HSE06 single point with band energies (14 atoms, 3×3×3 k-mesh, bands at 2 k-points): 19 s on 16 vCPUs (AMD EPYC).", "r²SCAN+SOC single point with band energies (14 atoms, 3×3×3 k-mesh, with a search for the band edges over many further k-points): 9 s on 16 vCPUs (AMD EPYC).", "Together these used 7.5 vCPU-minutes.", "Of these, the runs added for a study of the band edges with spin–orbit coupling (methods run: r²SCAN+SOC) used 2.4 vCPU-minutes.", "A calculation may also rest on runs that weren't added for it."]}}